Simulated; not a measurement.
{"formula": "La3Mg2Pd3In", "space_group": "Amm2", "property": "orbital make-up of the electronic states", "method": {"name": "r²SCAN, with Löwdin's projections of the states", "program": "our DFT code", "known_error": "In our tests on 61 crystals, our DFT code and VASP agreed within 0.05 eV on a centre and 1 point on a share nine times in ten, but another choice of orbitals often changes a share by 10 to 60% of itself, and typically moves a centre by 0.1 eV, or by 0.3 for an early metal's d and 0.7 for a metal's p."}, "notes": ["Our DFT code projects the states on free atoms' orbitals, made orthogonal by Löwdin's method, and our own script averages over energy, so counts and shares are approximate.", "A shell's centre is the mean energy of the middle 80% of its filled states, over all its element's atoms, and its marks are the means around their 10% and 90% points. Its count includes its share of the bonds, so a formally empty shell has one too.", "Energies are from the Fermi level, and states are counted down to −12 eV, or −17 for La 5d, In 5s and In 5p. A shell may have gaps between its marks, so its centre is a mean and needn't be a level. Weight in a distant band can pull a mark far out, and the centre too.", "Densities of states are of both spins, and are converged to about 5%, except beside narrow peaks and in dips. Those at the Fermi level are averaged over about 0.1 eV, so beside a steep edge they take in its tail.", "The rest of the states lies in shells that aren't named, such as most elements' outer s, or in no orbital, as between the atoms. Most metals' empty p shells aren't projected on, so their neighbours' counts and shares take in part of that weight.", "The d shell of La is wide enough to take in part of the neighbours' states, so its weight in the filled states and at the Fermi level can be too high.", "The f shell of La is empty in the free atom, so its count is mixed in from other states, and its weight in the filled states and at the Fermi level depends much on the projection.", "These states are calculated without spin–orbit coupling, which would split In 5p."], "values": {"filled_shells": {"La 5d": {"electrons_per_atom": 2.3, "centre_eV": -1.98, "lower_mark_eV": -4.1, "upper_mark_eV": -0.2}, "La 4f": {"electrons_per_atom": 0.2, "centre_eV": -1.74, "lower_mark_eV": -3.6, "upper_mark_eV": -0.1}, "Pd 4d": {"electrons_per_atom": 9.3, "centre_eV": -3.27, "lower_mark_eV": -3.8, "upper_mark_eV": -2.6}, "In 5s": {"electrons_per_atom": 1.3, "centre_eV": -5.61, "lower_mark_eV": -6.9, "upper_mark_eV": -1.7}, "In 5p": {"electrons_per_atom": 2.2, "centre_eV": -2.11, "lower_mark_eV": -4.3, "upper_mark_eV": -0.2}}, "states_at_the_fermi_level_per_eV_per_atom": 0.67, "mean_states_per_eV_per_atom_in_ranges_from_the_fermi_level": {"−1.5 to 0 eV": 0.52, "−0.3 to 0 eV": 0.72, "0 to 0.3 eV": 0.72, "0 to 1.5 eV": 0.73}, "shares_at_the_fermi_level_percent": {"La 5d": 48, "In 5p": 16, "Pd 4d": 7, "La 4f": 6, "In 5s": 1, "the rest": 23}, "states_at_the_fermi_level_per_eV_per_atom_of_its_element": {"La 5d": 0.95, "La 4f": 0.12, "Pd 4d": 0.14, "In 5s": 0.05, "In 5p": 0.93}}, "structure": {"cell": {"a": 4.165, "b": 13.459, "c": 7.755}, "sites": [["La", "2a", 0, 0, 0], ["La", "4d", 0, 0.206, 0.3658], ["Mg", "4e", 0.5, 0.1172, 0.6933], ["Pd", "2a", 0, 0, 0.587], ["Pd", "4e", 0.5, 0.1668, 0.0761], ["In", "2b", 0.5, 0, 0.3418]], "relaxed_in": "r²SCAN", "starting_structure": "a calculated one, made by putting other elements into a structure from the Materials Project or the Crystallography Open Database and relaxing it with the learned potential PET-OMat"}, "ground_state": {"method": "r²SCAN", "program": "our DFT code", "energy_above_hull_meV_per_atom": 1, "magnetic_order": "none"}, "notes_on_the_results": {"notes": ["Within 1.5 eV of the Fermi level the density of states, per eV and atom and averaged over about 0.1 eV, is highest (1.14) at the upper end of that range. Within 1.5 eV of the Fermi level it is lowest (0.28) at −0.90 eV."]}, "run_times": {"this_property": ["Our DFT code, r²SCAN single point with density of states (9 atoms, 324 k-points, 1,600-point k-mesh for the density of states): 56 s on 16 vCPUs (AMD EPYC)."]}}